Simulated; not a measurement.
{"material": "Hf0.5Zr0.5O2 with Y on 3.12% of the cation sites and F on 1.56% of the anion sites, stress-free", "series": ["Hf0.5Zr0.5O2 with 1 X on cation sites and 1 F on anion sites, in a cell of 32 formula units, stress-free: the element X changes", "Fluorite oxides with 1 Y on cation sites and 1 F on anion sites, in a cell of 32 formula units, stress-free: the host changes", "Hf0.5Zr0.5O2 with 1 Y on cation sites and 1 X on anion sites, in a cell of 32 formula units, stress-free: the element X changes", "Hf0.5Zr0.5O2 with n Y on cation sites and n F on anion sites, in a cell of 32 formula units, stress-free: the number n changes"], "method": "Plane-wave PAW DFT in our DFT code, with static nuclei, in a neutral periodic cell of 32 formula units, Zr16Hf15YO63F. Structures were searched with the learned potential PET-MAD, which also proposed the steps, and relaxed on r²SCAN+rVV10's forces at the k-point (¼, ¼, ¼). Values in r²SCAN, PBEsol and LDA are each relaxed again in that functional, on its own lattice, and HSE06's are single points on the r²SCAN+rVV10 structures. Energies, gaps and charges are taken on four k-points that include Γ, after a search for lower electronic states, which also tries spin in the main method, and in the others if the gap is narrow. A gap is between the last filled and the first empty level there, a defect's included. The smooth cutoff is centred at 570 eV, or 510 eV in HSE06. The cell's edges are free and its angles held. The polar phase's long axis is a, its polar and spacer layers alternate along b, and its polar axis is c. Space groups are those of the pure oxides. The starting state was tested for a plateau by relaxing its atoms further, towards 0.001 eV/Å, and then its cell if they moved, and any fall of over 0.5 meV per formula unit was kept. The reversed states and any minimum on a route weren't tested so. The cations are in one fixed quasi-random arrangement. Coordinations are Hoppe's effective ones, with their weighted bond lengths. The dopants' and vacancies' sites aren't searched again in the reversed state, so it can differ in energy. Uniform reversal is a climbing elastic band on which the rows of anions along c are held in step, as is the ions' net shift along a and b. The atoms are otherwise free. A barrier is its top over the starting state. That top wasn't tested for a second unstable direction, so a lower way may lie beside it. The polarisation is half the charge that a reversal moves along c, by Berry phases. Those phases, and the images' and the reversed state's energies, are at (¼, ¼, ¼). The steepest slope is the field along c at which the band's own path would run downhill throughout. Nothing is relaxed in a field, so it only estimates the intrinsic coercive field. Real films switch by nuclei and moving walls, at lower fields. The free path holds no atoms, and its barrier depends on the cell's size. It was searched with PET-MAD, on which its way between the saddles rests. The other methods have only the saddle that is highest in the main one.", "known_errors": ["The checks against measurements give mean differences, for r²SCAN+rVV10 unless another method is named. Our marks were set beforehand. A value's is in brackets, and changes between compositions or stresses have to be within 50% of their size, with 80% going the right way.", "The polarisation by the tetragonal route, against spontaneous ones inferred from Y-doped HfO2 films: 12% off on 3 values (mark 20%). This met our marks.", "That polarisation, against √3 times the remanent one of (111) HfO2 films with Ce, Y or Zr: 2.1 times as large on 5 values (mark 20%); the changes are 46% off; 2 of 2 go the right way. This missed our marks. A remanent value counts only the part of a film that is polar and switches.", "The steepest slope of a uniform reversal's energy against its polarisation, on the route where it's least, against the coercive fields along c of (111) HfO2 films with Ce, Y or Zr: 7.7 times as large on 5 values (mark 50%). This missed our marks. Films switch by nuclei and moving walls.", "Barriers have no measured values. Other dopants weren't checked, nor the effects of vacancies or strain.", "VASP's r²SCAN+rVV10 differs by 4% on 22 barriers (of 74 meV per formula unit on average).", "In undoped crystals, on 24 barriers (of 106 meV per formula unit on average), the differences from the RPA are 5% for r²SCAN+rVV10, 7% for r²SCAN, 5% for PBEsol, 9% for LDA and 12% for HSE06.", "The free path is searched twice, the second time harder, and the lower sound one is kept. ", "Our DFT code warns that the Berry phases' mesh is coarse, but 2×2×4 k-points changed 15 polarisations by 0.3% at most.", "Another quasi-random arrangement of the dopants changed 48 uniform barriers by 11% on average, and 37 meV per formula unit at most."], "starting_state": {"r²SCAN+rVV10": {"a_b_c_A": [5.259, 5.05, 5.076], "volume_per_cation_site_A3": 33.7, "by_element": {"Y": {"coordination": 6.9, "bond_A": 2.246, "bader_charge_e": 2.26}, "Hf": {"coordination": 6.8, "bond_A": 2.133, "bader_charge_e": 2.73}, "Zr": {"coordination": 6.7, "bond_A": 2.146, "bader_charge_e": 2.69}, "O": {"coordination": 3.4, "bond_A": 2.14, "bader_charge_e": -1.36}, "F": {"coordination": 3.0, "bond_A": 2.209, "bader_charge_e": -0.82}}, "mean_anion_shifts_from_fluorite_A": {"tetragonal_along_a": 0.354, "polar_along_c": 0.285, "antipolar_along_c": 0.282}}, "gap_eV": {"r²SCAN+rVV10": 4.57, "HSE06": 5.7}}, "uniform_reversal": {"by the tetragonal structure": {"motion": "The threefold oxygens go back through their fluorite sites, and the same layers end polar.", "barrier_meV_per_formula_unit": {"r²SCAN+rVV10": 60.4, "r²SCAN": 59.2, "PBEsol": 57.3, "LDA": 54.9, "HSE06": 57.8}, "polarisation_uC_per_cm2": {"r²SCAN+rVV10": 51.9, "r²SCAN": 50.2, "PBEsol": 52.6, "LDA": 54.7}, "steepest_slope_as_a_field_there_and_back_MV_per_cm": {"r²SCAN+rVV10": [13.5, 13.9], "r²SCAN": [13.0, 13.2], "PBEsol": [12.9, 13.3], "LDA": [13.2, 13.7]}, "reversed_state's_energy_meV_per_formula_unit": {"r²SCAN+rVV10": 4.5, "r²SCAN": 4.3, "PBEsol": 4.0, "LDA": 4.3}, "r²SCAN+rVV10": {"tetragonal_minimum": "yes", "anions'_mean_travel_against_the_cations_A": 0.568, "effective_charge_of_an_anion_over_that_travel_e": -1.92, "images": {"charge_switched_uC_per_cm2": [0.0, 7.0, 13.8, 21.9, 33.8, 39.8, 51.2, 64.7, 72.7, 82.7, 90.1, 96.9, 103.9], "energy_meV_per_formula_unit": [0.0, 7.7, 25.5, 46.4, 57.4, 55.6, 52.2, 57.2, 60.3, 50.3, 30.8, 12.6, 4.5], "largest_force_left_eV_per_A": 0.03}}, "top": {"r²SCAN+rVV10": {"a_b_c_A": [5.225, 5.079, 5.086], "volume_per_cation_site_A3": 33.74, "by_element": {"Y": {"coordination": 7.2, "bond_A": 2.265, "bader_charge_e": 2.27}, "Hf": {"coordination": 6.3, "bond_A": 2.125, "bader_charge_e": 2.73}, "Zr": {"coordination": 6.4, "bond_A": 2.14, "bader_charge_e": 2.7}, "O": {"coordination": 3.2, "bond_A": 2.135, "bader_charge_e": -1.36}, "F": {"coordination": 3.0, "bond_A": 2.215, "bader_charge_e": -0.82}}, "mean_anion_shifts_from_fluorite_A": {"tetragonal_along_a": 0.293, "polar_along_c": -0.104, "antipolar_along_c": -0.074}}, "gap_eV": {"r²SCAN+rVV10": 4.82, "HSE06": 5.97}}}, "with the layers changing roles": {"motion": "The spacer layers turn polar as the polar ones turn into spacers. Halfway is the Pbcn structure, or the tetragonal one where the antipolar shift vanishes.", "barrier_meV_per_formula_unit": {"r²SCAN+rVV10": 100.5, "r²SCAN": 73.0, "PBEsol": 99.3, "HSE06": 59.3}, "HSE06_along_the_band": {"about": "The r²SCAN+rVV10 top is image 8, where the start is 0. HSE06 was run on each inner image whose r²SCAN+rVV10 energy over the start is positive and exceeds 80% of HSE06's at that top, and its highest counts as its top. Its own path wasn't relaxed.", "energy_by_image_meV_per_formula_unit": {"2": 34.3, "3": 51.9, "4": 45.3, "5": 35.5, "6": 27.4, "7": 38.5, "8": 53.7, "9": 59.3, "10": 44.8}}, "another_way": "In r²SCAN+rVV10 this band keeps an antipolar shift halfway, as the Pbcn structure does. A second band to the same state, begun by the tetragonal structure, has a barrier of 64.4 meV per formula unit. So this route's other values aren't for the lowest way to that state.", "polarisation_uC_per_cm2": {"r²SCAN+rVV10": 52.3, "r²SCAN": 50.4, "PBEsol": 52.9, "LDA": 55.1}, "steepest_slope_as_a_field_there_and_back_MV_per_cm": {"r²SCAN+rVV10": [16.7, 14.7], "r²SCAN": [13.6, 11.4], "PBEsol": [16.3, 14.2]}, "reversed_state's_energy_meV_per_formula_unit": {"r²SCAN+rVV10": 15.7, "r²SCAN": 15.4, "PBEsol": 16.1, "LDA": 16.8}, "no_field": "In LDA the band takes another way, or is too irregular for one.", "antipolar_shift_near_halfway_A": {"r²SCAN+rVV10": 0.38, "r²SCAN": 0.39, "PBEsol": 0.38, "LDA": 0.01}, "r²SCAN+rVV10": {"anions'_mean_travel_against_the_cations_A": 0.567, "effective_charge_of_an_anion_over_that_travel_e": -1.94, "images": {"charge_switched_uC_per_cm2": [0.0, 10.5, 21.9, 33.0, 44.4, 48.1, 51.9, 55.2, 61.4, 71.4, 82.3, 94.1, 104.6], "energy_meV_per_formula_unit": [0.0, 15.3, 53.3, 85.7, 97.1, 96.0, 94.6, 97.2, 100.6, 91.7, 63.6, 29.4, 15.7], "largest_force_left_eV_per_A": 0.03}}, "top": {"r²SCAN+rVV10": {"a_b_c_A": [5.547, 5.031, 5.154], "volume_per_cation_site_A3": 35.96, "by_element": {"Y": {"coordination": 6.1, "bond_A": 2.235, "bader_charge_e": 2.28}, "Hf": {"coordination": 5.8, "bond_A": 2.082, "bader_charge_e": 2.74}, "Zr": {"coordination": 5.7, "bond_A": 2.097, "bader_charge_e": 2.7}, "O": {"coordination": 2.9, "bond_A": 2.092, "bader_charge_e": -1.36}, "F": {"coordination": 2.9, "bond_A": 2.203, "bader_charge_e": -0.82}}, "mean_anion_shifts_from_fluorite_A": {"tetragonal_along_a": 0.488, "polar_along_c": -0.054, "antipolar_along_c": 0.311}}, "gap_eV": {"r²SCAN+rVV10": 5.11, "HSE06": 6.26}}}, "across the cation planes": {"motion": "The threefold oxygens go on through a plane of cations, by the Pbcm structure. That moves charge the opposite way to the other two routes.", "barrier_meV_per_formula_unit": {"r²SCAN+rVV10": 144.4, "r²SCAN": 157.1, "PBEsol": 148.8, "LDA": 145.8, "HSE06": 176.8}, "polarisation_uC_per_cm2": {"r²SCAN+rVV10": 66.3, "r²SCAN": 67.5, "PBEsol": 66.1, "LDA": 65.9}, "steepest_slope_as_a_field_there_and_back_MV_per_cm": {"r²SCAN+rVV10": [15.3, 15.2], "r²SCAN": [16.1, 16.1], "PBEsol": [15.8, 15.8], "LDA": [16.1, 16.1]}, "reversed_state's_energy_meV_per_formula_unit": {"r²SCAN+rVV10": 0.5, "r²SCAN": 0.5, "PBEsol": 0.5, "LDA": 0.5}, "r²SCAN+rVV10": {"anions'_mean_travel_against_the_cations_A": 0.699, "effective_charge_of_an_anion_over_that_travel_e": -2.0, "images": {"charge_switched_uC_per_cm2": [0.0, 8.3, 19.1, 33.5, 49.5, 66.3, 83.1, 99.1, 113.4, 124.3, 132.6], "energy_meV_per_formula_unit": [0.0, 9.2, 38.2, 84.3, 126.9, 144.3, 127.0, 84.6, 38.8, 9.7, 0.5], "largest_force_left_eV_per_A": 0.04}}, "top": {"r²SCAN+rVV10": {"a_b_c_A": [5.289, 5.0, 4.976], "volume_per_cation_site_A3": 32.9, "by_element": {"Y": {"coordination": 6.6, "bond_A": 2.241, "bader_charge_e": 2.25}, "Hf": {"coordination": 6.1, "bond_A": 2.11, "bader_charge_e": 2.72}, "Zr": {"coordination": 6.1, "bond_A": 2.126, "bader_charge_e": 2.68}, "O": {"coordination": 3.0, "bond_A": 2.107, "bader_charge_e": -1.35}, "F": {"coordination": 2.3, "bond_A": 2.191, "bader_charge_e": -0.83}}, "mean_anion_shifts_from_fluorite_A": {"tetragonal_along_a": 0.37, "polar_along_c": 0.622, "antipolar_along_c": 0.622}}, "gap_eV": {"r²SCAN+rVV10": 4.66, "HSE06": 5.66}}}}, "easiest_uniform_route": {"r²SCAN+rVV10": "by the tetragonal structure", "PBEsol": "by the tetragonal structure", "HSE06": "by the tetragonal structure or with the layers changing roles (within 2 meV)", "note": "r²SCAN+rVV10 counts the second band with the layers changing roles. The other methods have only the first bands."}, "lowest_free_path_found": {"search": "PET-MAD relaxed 14 paths, towards 3 reversed states. The one that was kept, by its r²SCAN+rVV10 top, began as the route across the cation planes, taken by single rows of oxygen. It has 6 high summits in PET-MAD, of which r²SCAN+rVV10 refined 1. No path began from the second, lower band with the layers changing roles, which might have led to a lower one.", "barrier_meV_per_formula_unit": {"r²SCAN+rVV10": 54.9, "r²SCAN": 59.1, "PBEsol": 54.2, "LDA": 54.1}, "PET-MAD": {"deepest_well_on_the_way_under_both_polar_states_meV_per_formula_unit": 12}, "r²SCAN+rVV10": {"barrier_eV_per_cell": 1.76, "barrier_over_the_lowest_uniform_one": 0.91, "rows_of_oxygen_at_the_top": {"under a fifth of the way": 0, "on their way": 4, "over four fifths of the way": 4}}, "top": {"r²SCAN+rVV10": {"a_b_c_A": [5.254, 5.02, 5.073], "volume_per_cation_site_A3": 33.45, "by_element": {"Y": {"coordination": 7.0, "bond_A": 2.249, "bader_charge_e": 2.26}, "Hf": {"coordination": 6.7, "bond_A": 2.129, "bader_charge_e": 2.73}, "Zr": {"coordination": 6.7, "bond_A": 2.146, "bader_charge_e": 2.69}, "O": {"coordination": 3.4, "bond_A": 2.135, "bader_charge_e": -1.35}, "F": {"coordination": 3.0, "bond_A": 2.229, "bader_charge_e": -0.82}}, "mean_anion_shifts_from_fluorite_A": {"tetragonal_along_a": 0.32, "polar_along_c": 0.811, "antipolar_along_c": 0.808}}, "gap_eV": {"r²SCAN+rVV10": 4.62, "HSE06": 5.74}}}, "changes": {"from": "Hf0.5Zr0.5O2, stress-free", "the barrier to uniform reversal by the tetragonal structure, in meV per formula unit": {"r²SCAN+rVV10": -1.8, "r²SCAN": -1.9, "PBEsol": -1.9, "LDA": -2.0, "HSE06": -1.6, "methods_agree_on_the_sign": "too close to tell"}, "the barrier to uniform reversal with the layers changing roles, in meV per formula unit": {"r²SCAN+rVV10": 2.2, "r²SCAN": 2.9, "PBEsol": 2.0, "HSE06": 5.0, "methods_agree_on_the_sign": "too close to tell among these, but there is no value in LDA"}, "the barrier to uniform reversal across the cation planes, in meV per formula unit": {"r²SCAN+rVV10": -3.8, "r²SCAN": -4.7, "PBEsol": -3.6, "HSE06": -4.7, "methods_agree_on_the_sign": "yes"}, "the barrier on the lowest free path found, in meV per formula unit": {"r²SCAN+rVV10": -1.9, "r²SCAN": -2.3, "PBEsol": -2.1, "LDA": -1.8, "methods_agree_on_the_sign": "too close to tell"}, "the polarisation that reverses by the tetragonal structure, in μC/cm²": {"r²SCAN+rVV10": -1.9, "r²SCAN": -1.8, "PBEsol": -1.9, "LDA": -2.0, "methods_agree_on_the_sign": "yes"}, "the polarisation that reverses across the cation planes, in μC/cm²": {"r²SCAN+rVV10": -1.0, "r²SCAN": -1.0, "PBEsol": -0.9, "LDA": -0.8, "methods_agree_on_the_sign": "yes"}}, "r²SCAN+rVV10_structure_at_the_top_by_the_tetragonal_structure": {"cell_A": [[10.449, 0.0, 0.0], [0.0, 10.159, 0.0], [0.0, 0.0, 10.173]], "fractional_positions": {"Y": "0.0008 0.0069 0.0282", "Hf": "0.9930 0.0021 0.5261; 0.0051 0.2487 0.7753; 0.9956 0.4970 0.5208; 0.0060 0.7480 0.2752; 0.2431 0.2474 0.5271; 0.2449 0.7510 0.5265; 0.5030 0.2480 0.2767; 0.5079 0.2507 0.7756; 0.4925 0.5036 0.0294; 0.4924 0.5039 0.5267; 0.5051 0.7470 0.2788; 0.7491 0.0094 0.7691; 0.7434 0.2450 0.0270; 0.7461 0.2501 0.5228; 0.7401 0.7428 0.0309", "Zr": "0.0059 0.2460 0.2750; 0.9957 0.5031 0.0259; 0.0119 0.7368 0.7670; 0.2529 0.9999 0.2744; 0.2559 0.0057 0.7775; 0.2469 0.2500 0.0235; 0.2537 0.5035 0.2769; 0.2588 0.5036 0.7780; 0.2454 0.7501 0.0274; 0.4958 0.0035 0.0270; 0.4917 0.0051 0.5250; 0.5103 0.7491 0.7768; 0.7550 0.0011 0.2734; 0.7539 0.4996 0.2750; 0.7564 0.5029 0.7756; 0.7477 0.7496 0.5232", "O": "0.1495 0.1249 0.1505; 0.0998 0.1182 0.3980; 0.1467 0.1146 0.6429; 0.1115 0.1284 0.8907; 0.0902 0.3663 0.1362; 0.1570 0.3675 0.3886; 0.0904 0.3617 0.6330; 0.1593 0.3706 0.8861; 0.1466 0.6168 0.1456; 0.1008 0.6191 0.3973; 0.1490 0.6186 0.6476; 0.1062 0.6197 0.8966; 0.1027 0.8618 0.1455; 0.1580 0.8657 0.3885; 0.0901 0.8613 0.6313; 0.1570 0.8669 0.8849; 0.3979 0.1344 0.1479; 0.3498 0.1336 0.3977; 0.3968 0.1367 0.6481; 0.3573 0.1326 0.8986; 0.3407 0.3904 0.1321; 0.4095 0.3881 0.3823; 0.3401 0.3887 0.6310; 0.4113 0.3863 0.8839; 0.3967 0.6342 0.1502; 0.3511 0.6334 0.3996; 0.3998 0.6348 0.6485; 0.3559 0.6312 0.9007; 0.3447 0.8897 0.1313; 0.4077 0.8858 0.3829; 0.3398 0.8892 0.6318; 0.4115 0.8863 0.8822; 0.6447 0.1135 0.1430; 0.6003 0.1169 0.3934; 0.6461 0.1248 0.6441; 0.6030 0.1171 0.8922; 0.5891 0.3604 0.1325; 0.6576 0.3610 0.3825; 0.5914 0.3697 0.6350; 0.6622 0.3616 0.8823; 0.6431 0.6141 0.1496; 0.6005 0.6167 0.3989; 0.6500 0.6239 0.6493; 0.6044 0.6173 0.9013; 0.5905 0.8587 0.1326; 0.6573 0.8615 0.3818; 0.5925 0.8725 0.6369; 0.6694 0.8644 0.8841; 0.8874 0.1399 0.1551; 0.8501 0.1240 0.4047; 0.8972 0.1312 0.6500; 0.8508 0.1333 0.8950; 0.8380 0.3910 0.1259; 0.9054 0.3802 0.3839; 0.8407 0.3863 0.6302; 0.9125 0.3921 0.8774; 0.8959 0.6329 0.1482; 0.8514 0.6260 0.3983; 0.9012 0.6273 0.6442; 0.8548 0.6414 0.8954; 0.8415 0.8815 0.1320; 0.9075 0.8803 0.3861; 0.8406 0.8873 0.6342", "F": "0.9122 0.8901 0.8676"}}, "notes_on_the_results": {"doubts": ["In LDA the band with the layers changing roles settled on another way than in r²SCAN+rVV10, so its top (59.8 meV per formula unit) isn't counted as this route's barrier."]}, "run_times": ["tighter r²SCAN+rVV10 relaxations of the phases in our DFT code, 5 runs (96 atoms): 61 to 85 s each on 8 vCPUs (AMD EPYC 9755, Intel Xeon 6975P-C).", "one route's r²SCAN+rVV10 relaxations and elastic bands in our DFT code, with starts and steps from PET-MAD, 4 runs (96 atoms): 596 to 878 s each on 8 vCPUs (AMD EPYC 9755, Intel Xeon 6975P-C).", "a search for paths with PET-MAD, and its r²SCAN+rVV10 saddles in our DFT code, 2 runs (96 atoms): 1,444 to 1,672 s each on 16 vCPUs (AMD EPYC 9755, Intel Xeon Platinum 8259CL).", "r²SCAN+rVV10 single points in our DFT code, with a search for lower electronic states and Bader charges (96 atoms): 1,707 s on 8 vCPUs (AMD EPYC 9755).", "the phases, bands and saddle relaxed again in r²SCAN, in our DFT code, with steps from PET-MAD (96 atoms): 1,654 s on 8 vCPUs (AMD EPYC 9755).", "tighter r²SCAN relaxations of the phases in our DFT code (96 atoms): 243 s on 8 vCPUs (AMD EPYC 9755).", "r²SCAN single points in our DFT code, with a search for lower electronic states (96 atoms): 856 s on 8 vCPUs (AMD EPYC 9755).", "the phases, bands and saddle relaxed again in PBEsol, in our DFT code, with steps from PET-MAD (96 atoms): 2,168 s on 8 vCPUs (Intel Xeon Platinum 8488C).", "tighter PBEsol relaxations of the phases in our DFT code (96 atoms): 289 s on 8 vCPUs (AMD EPYC 9755).", "PBEsol single points in our DFT code, with a search for lower electronic states (96 atoms): 186 s on 8 vCPUs (AMD EPYC 9755).", "the phases, bands and saddle relaxed again in LDA, in our DFT code, with steps from PET-MAD (96 atoms): 3,019 s on 8 vCPUs (AMD EPYC 9755).", "tighter LDA relaxations of the phases in our DFT code (96 atoms): 195 s on 8 vCPUs (AMD EPYC 9755).", "LDA single points in our DFT code, with a search for lower electronic states (96 atoms): 226 s on 8 vCPUs (AMD EPYC 9755).", "HSE06 single points in our DFT code, with a search for lower electronic states, 2 runs (96 atoms): 77 to 80 s each on one H100.", "r²SCAN+rVV10 single points in our DFT code, with a search for lower electronic states and Berry phases (96 atoms): 2,869 s on 8 vCPUs (AMD EPYC 9755).", "r²SCAN single points in our DFT code, with a search for lower electronic states and Berry phases (96 atoms): 2,279 s on 8 vCPUs (AMD EPYC 9755).", "PBEsol single points in our DFT code, with a search for lower electronic states and Berry phases (96 atoms): 493 s on 8 vCPUs (AMD EPYC 9755).", "LDA single points in our DFT code, with a search for lower electronic states and Berry phases (96 atoms): 522 s on 8 vCPUs (AMD EPYC 9755).", "r²SCAN+rVV10 single points in our DFT code, with a search for lower electronic states (96 atoms): 230 s on 8 vCPUs (AMD EPYC 9755)."]}